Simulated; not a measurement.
{"formula": "Sc12Ni6Bi", "space_group": "Im-3", "property": "Bader charges", "method": {"name": "r²SCAN, with Bader's analysis of the density", "program": "our DFT code", "known_error": "In our tests on over 100 crystals, our DFT code's and VASP's mean charges of an element differed by 0.01 e in the median, and by about 0.3 e at most, in perchlorates, where our DFT code's match a calculation with all the electrons."}, "notes": ["A Bader charge is not an oxidation state: in a salt it's usually smaller, and in an alloy it also counts how the atoms share the space.", "Our own script averages the atoms' charges, and gives any maximum of the density on a bond between two like atoms of a non-metal or metalloid to those atoms.", "Electrons between the atoms, as in an electride, count as an atom's unless the density has a maximum there.", "The values leave out spin–orbit coupling."], "values": {"mean_charges_e": {"Sc": 1.25, "Ni": -2.01, "Bi": -2.13}, "mean_basin_volumes_Å3": {"Sc": 14.3, "Ni": 25.0, "Bi": 42.2}, "electrons_outside_the_atoms_per_formula_unit": 0.76}, "structure": {"cell": {"a": 9.055}, "sites": [["Sc", "24g", 0, 0.1896, 0.303], ["Ni", "12e", 0.131, 0, 0.5], ["Bi", "2a", 0, 0, 0]], "relaxed_in": "r²SCAN", "starting_structure": "a calculated one from the Alexandria database"}, "ground_state": {"method": "r²SCAN", "program": "our DFT code", "energy_above_hull_meV_per_atom": 8, "magnetic_order": "none"}, "notes_on_the_results": {"notes": ["The density has maxima away from the nuclei, whose 0.76 electrons per formula unit belong to no atom."]}, "run_times": {"this_property": ["Our DFT code, r²SCAN single point with Bader charges (19 atoms, 256 k-points): 52 s on 4 vCPUs (AMD EPYC)."]}}